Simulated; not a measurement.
{"material": "amorphous Si₀.₈Ti₀.₂O₁.₇₁N₀.₁₉ on GaSb", "family": "amorphous insulators on silicon, germanium and other cubic channels", "design": {"channel": "GaSb", "host": "Si", "guest": "Ti", "share": 0.2, "nitrogen": 0.1}, "what": "one periodic stack of amorphous Si₀.₈Ti₀.₂O₁.₇₁N₀.₁₉ and GaSb(001), with two interfaces", "formula": "Ga48Ti12N12O114Sb40Si48", "method": "A stack is periodic, with two abrupt interfaces on GaSb(001), and has no native oxide, interlayer, hydrogen or fixed charge. Both of the channel's faces end in Ga. The insulator has just enough extra anions to take the electrons of the faces' cut bonds. The insulator was melted and quenched between the faces by the learned potential PET-MAD, with every mass set to 25 u, under restraints that keep the channel whole, its back bonds free of anions, the anions apart and the film unpolarised. Then r²SCAN relaxed it for up to about eight steps at one k-point, with the channel's inner planes held, and lined up the two sides by the potentials at their atoms. The insulator's edges are medians over 6 cells of the glass alone, which PET-MAD quenched and r²SCAN relaxed. They are from PBE0 with 1/ε∞ of exact exchange, in one snapshot of PET-MAD's zero-point and 300 K vibrations. The channel's edges are HSE06's at r²SCAN's lattice, with the valence edge raised as spin–orbit coupling raises r²SCAN's. The code is our DFT code, but for the channel's lattice and spin–orbit shift and the glass's ε∞, which are VASP's.", "check_against_measurements": {"summary": "This method failed its check, against internal photoemission from one group on 12 channels and photoemission from seven groups on silicon. Between channels, a change in the insulator's conduction edge over the channel's valence edge was 0.68 eV off (root mean square), where 0.5 was allowed and predicting no change gives 0.70. A change of insulator was 0.69 eV off for electrons, against 0.64, and 0.87 for holes, against 0.92. Without silica, both were about twice as far off as predicting no change. Against internal photoemission, the conduction edges of insulators other than silica lay 0.5 eV too low on silicon, on average, and 0.5 eV too high on germanium. Barriers for holes were 0.7 eV too high on average, and Al₂O₃'s and HfO₂'s on silicon 0.9 to 2.3 eV too high. Nine of the alloy channels weren't compared, SiGe among them. The channel's gap, which the barrier for electrons subtracts, is unchecked, as are the density, the permittivity and the bonds.", "properties": {}}, "caveats": ["The potential feels no long-range field, and it sets where the ions near the interface end up, and so the interface's dipole. Melting eight pairs again in r²SCAN moved their mean barriers by up to 0.7 eV, and the standard errors leave that out.", "A stack has a gap if r²SCAN gives it over 0.3 eV at its one k-point. The others are averaged in, and the mean is unsound if they are the majority.", "By our own rule, a cell is partly crystallised if its cations' strongest Bragg peak is over half a perfect crystal's. Glassy ones have 0.15 to 0.4 of it, and some lie between.", "The hybrid's gaps of these glasses can miss those of real films by about 2 eV either way. Silica's is 9.9 eV against a measured 8.9 (Afanas'ev and Stesmans, 2000)."], "this_stack": {"electron_barrier_ev": 2.043, "hole_barrier_ev": 4.312, "r2scan_gap_at_one_k_point_ev": 0.587}, "mean_of_all_stacks": {"electron_barrier_ev": 2.728, "hole_barrier_ev": 3.629, "percent_with_a_gap": 70.0}, "partly_crystallised": false, "strongest_bragg_peak_of_the_cations": 0.236, "mean_atom_of_the_channel_faces": {"bonds_to_insulator_anions": 1.938, "bonds_to_insulator_cations": 0.25, "bonds_along_the_face": 0.125, "share_with_under_four_bonds": 0.188}, "largest_force_left_ev_angstrom": 0.282, "quench_ps": 13.8, "structure_from_learned_potential": {"lattice_angstrom": [[12.272, 0.0, 0.0], [0.0, 12.272, 0.0], [0.0, 0.0, 33.729]], "sites_fractional": [["Ga", 0.0012, 0.0441, 0.4591], ["Ga", 0.2921, 0.2751, 0.4494], ["Ga", 0.952, 0.4934, 0.4492], ["Ga", 0.2968, 0.7785, 0.4552], ["Ga", 0.4713, 0.8489, 0.4815], ["Ga", 0.7238, 0.2847, 0.443], ["Ga", 0.4716, 0.49, 0.4389], ["Ga", 0.7179, 0.8299, 0.4879], ["Sb", 0.1214, 0.3792, 0.4119], ["Sb", 0.3921, 0.1082, 0.4125], ["Sb", 0.1247, 0.8864, 0.4169], ["Sb", 0.3581, 0.635, 0.4004], ["Sb", 0.6128, 0.3924, 0.3916], ["Sb", 0.8659, 0.1409, 0.4087], ["Sb", 0.6201, 0.8974, 0.4151], ["Sb", 0.8537, 0.6542, 0.4126], ["Ga", 0.0029, 0.2535, 0.3641], ["Ga", 0.2501, 0.0039, 0.3671], ["Ga", 0.0035, 0.7535, 0.3684], ["Ga", 0.2399, 0.495, 0.3617], ["Ga", 0.4877, 0.2384, 0.3621], ["Ga", 0.7497, 0.0023, 0.3653], ["Ga", 0.5097, 0.7548, 0.3657], ["Ga", 0.7651, 0.5176, 0.3616], ["Sb", 0.125, 0.125, 0.3184], ["Sb", 0.375, 0.375, 0.3184], ["Sb", 0.125, 0.625, 0.3184], ["Sb", 0.375, 0.875, 0.3184], ["Sb", 0.625, 0.125, 0.3184], ["Sb", 0.875, 0.375, 0.3184], ["Sb", 0.625, 0.625, 0.3184], ["Sb", 0.875, 0.875, 0.3184], ["Ga", 0.0, 0.0, 0.2729], ["Ga", 0.25, 0.25, 0.2729], ["Ga", 0.0, 0.5, 0.2729], ["Ga", 0.25, 0.75, 0.2729], ["Ga", 0.5, 0.0, 0.2729], ["Ga", 0.75, 0.25, 0.2729], ["Ga", 0.5, 0.5, 0.2729], ["Ga", 0.75, 0.75, 0.2729], ["Sb", 0.125, 0.375, 0.2274], ["Sb", 0.375, 0.125, 0.2274], ["Sb", 0.125, 0.875, 0.2274], ["Sb", 0.375, 0.625, 0.2274], ["Sb", 0.625, 0.375, 0.2274], ["Sb", 0.875, 0.125, 0.2274], ["Sb", 0.625, 0.875, 0.2274], ["Sb", 0.875, 0.625, 0.2274], ["Ga", 0.0, 0.25, 0.1819], ["Ga", 0.25, 0.0, 0.1819], ["Ga", 0.0, 0.75, 0.1819], ["Ga", 0.25, 0.5, 0.1819], ["Ga", 0.5, 0.25, 0.1819], ["Ga", 0.75, 0.0, 0.1819], ["Ga", 0.5, 0.75, 0.1819], ["Ga", 0.75, 0.5, 0.1819], ["Sb", 0.125, 0.125, 0.1364], ["Sb", 0.375, 0.375, 0.1364], ["Sb", 0.125, 0.625, 0.1364], ["Sb", 0.375, 0.875, 0.1364], ["Sb", 0.625, 0.125, 0.1364], ["Sb", 0.875, 0.375, 0.1364], ["Sb", 0.625, 0.625, 0.1364], ["Sb", 0.875, 0.875, 0.1364], ["Ga", 0.0042, 0.995, 0.0947], ["Ga", 0.2486, 0.2597, 0.0896], ["Ga", 0.0089, 0.4935, 0.09], ["Ga", 0.2574, 0.7441, 0.0893], ["Ga", 0.4983, 0.0013, 0.0903], ["Ga", 0.7474, 0.2524, 0.0926], ["Ga", 0.4931, 0.5054, 0.0901], ["Ga", 0.7545, 0.7428, 0.089], ["Sb", 0.1244, 0.3706, 0.041], ["Sb", 0.3802, 0.1312, 0.0445], ["Sb", 0.1059, 0.8583, 0.0505], ["Sb", 0.4018, 0.6429, 0.0409], ["Sb", 0.6107, 0.3617, 0.0469], ["Sb", 0.8996, 0.1415, 0.0532], ["Sb", 0.6285, 0.8724, 0.044], ["Sb", 0.8704, 0.6026, 0.0434], ["Ga", 0.9669, 0.2472, 0.9874], ["Ga", 0.2483, 0.9826, 0.0178], ["Ga", 0.002, 0.718, 0.9984], ["Ga", 0.2371, 0.5369, 0.0077], ["Ga", 0.5311, 0.2144, 0.9917], ["Ga", 0.7498, 0.0326, 0.0189], ["Ga", 0.5732, 0.7481, 0.9829], ["Ga", 0.7673, 0.4368, 0.0033], ["Si", 0.5657, 0.6228, 0.5104], ["Ti", 0.1881, 0.6635, 0.9381], ["O", 0.1941, 0.9605, 0.7614], ["O", 0.6569, 0.7546, 0.8574], ["Si", 0.4196, 0.0698, 0.5297], ["O", 0.4283, 0.8787, 0.7799], ["O", 0.8166, 0.4095, 0.4618], ["O", 0.4957, 0.8867, 0.5926], ["Ti", 0.0272, 0.6671, 0.7908], ["Si", 0.5336, 0.509, 0.8857], ["O", 0.4401, 0.4889, 0.7634], ["O", 0.4452, 0.0845, 0.5779], ["N", 0.28, 0.0571, 0.5251], ["O", 0.1107, 0.6743, 0.5494], ["O", 0.7454, 0.5226, 0.7358], ["O", 0.014, 0.5321, 0.4968], ["O", 0.8661, 0.3385, 0.6609], ["O", 0.069, 0.8092, 0.7988], ["O", 0.2844, 0.4608, 0.8451], ["Ti", 0.3279, 0.4084, 0.563], ["O", 0.6105, 0.6207, 0.6909], ["O", 0.9549, 0.5365, 0.7798], ["O", 0.8338, 0.3571, 0.7835], ["Si", 0.193, 0.1601, 0.5136], ["Si", 0.8621, 0.2326, 0.6909], ["Si", 0.7981, 0.7623, 0.5681], ["Ti", 0.1673, 0.9679, 0.5569], ["O", 0.3356, 0.9828, 0.6359], ["O", 0.1705, 0.0121, 0.6889], ["Ti", 0.3616, 0.8169, 0.8222], ["Ti", 0.9351, 0.7648, 0.8954], ["O", 0.3238, 0.673, 0.5736], ["O", 0.2748, 0.2958, 0.5906], ["O", 0.2043, 0.3921, 0.9086], ["Si", 0.7227, 0.2211, 0.9522], ["O", 0.5061, 0.7805, 0.9373], ["O", 0.0356, 0.3641, 0.9608], ["Ti", 0.2121, 0.4531, 0.6922], ["Si", 0.1087, 0.3128, 0.9252], ["O", 0.4714, 0.1776, 0.5072], ["Si", 0.536, 0.8225, 0.7604], ["O", 0.3368, 0.661, 0.8378], ["Si", 0.7362, 0.9688, 0.7924], ["N", 0.82, 0.8543, 0.5308], ["Si", 0.2113, 0.0596, 0.7312], ["O", 0.5258, 0.1851, 0.6995], ["Si", 0.5072, 0.6957, 0.6805], ["Si", 0.1662, 0.2222, 0.5979], ["O", 0.2131, 0.7783, 0.7081], ["O", 0.5377, 0.5708, 0.8419], ["Si", 0.2931, 0.6777, 0.7216], ["O", 0.5258, 0.6135, 0.5568], ["O", 0.6196, 0.3205, 0.7889], ["O", 0.0634, 0.299, 0.6089], ["O", 0.8896, 0.0361, 0.4961], ["O", 0.2505, 0.2754, 0.5032], ["N", 0.1894, 0.5844, 0.7171], ["O", 0.8757, 0.1302, 0.659], ["O", 0.755, 0.4784, 0.9527], ["O", 0.0352, 0.9371, 0.5366], ["O", 0.1455, 0.1636, 0.7492], ["O", 0.8176, 0.6334, 0.5579], ["O", 0.67, 0.7638, 0.578], ["N", 0.497, 0.6939, 0.6287], ["Si", 0.441, 0.1649, 0.737], ["O", 0.4536, 0.3727, 0.5374], ["Si", 0.6188, 0.2768, 0.6905], ["Si", 0.1255, 0.0905, 0.9405], ["O", 0.6456, 0.8391, 0.6469], ["O", 0.8771, 0.7891, 0.6053], ["O", 0.281, 0.5655, 0.9552], ["O", 0.2602, 0.6872, 0.4966], ["O", 0.1278, 0.3529, 0.7156], ["O", 0.7958, 0.2314, 0.5979], ["O", 0.1826, 0.2111, 0.9417], ["O", 0.5856, 0.391, 0.8783], ["Ti", 0.9104, 0.7466, 0.6553], ["O", 0.6315, 0.905, 0.7739], ["Si", 0.0754, 0.5523, 0.5369], ["O", 0.924, 0.0784, 0.8736], ["Si", 0.3009, 0.9076, 0.9517], ["N", 0.555, 0.6994, 0.7866], ["O", 0.3572, 0.4222, 0.6938], ["O", 0.8008, 0.201, 0.9143], ["O", 0.2524, 0.7956, 0.9323], ["N", 0.9878, 0.124, 0.9516], ["Si", 0.4396, 0.3964, 0.7293], ["Si", 0.1391, 0.9179, 0.8014], ["Si", 0.5319, 0.2764, 0.8939], ["N", 0.5887, 0.7537, 0.4966], ["O", 0.4861, 0.9692, 0.5117], ["O", 0.8075, 0.8358, 0.9045], ["Si", 0.7326, 0.6308, 0.7089], ["O", 0.1288, 0.6412, 0.992], ["O", 0.8869, 0.8601, 0.6879], ["O", 0.2404, 0.8887, 0.8314], ["Si", 0.5771, 0.7938, 0.609], ["O", 0.6079, 0.5847, 0.9123], ["O", 0.7069, 0.9658, 0.7007], ["Si", 0.6543, 0.9687, 0.6569], ["Si", 0.8519, 0.5737, 0.8527], ["O", 0.6502, 0.3117, 0.6451], ["O", 0.4492, 0.8409, 0.8629], ["N", 0.2011, 0.9994, 0.9646], ["O", 0.5639, 0.1865, 0.8608], ["O", 0.8881, 0.0435, 0.5776], ["Si", 0.3221, 0.4059, 0.8879], ["O", 0.613, 0.9327, 0.8973], ["O", 0.8154, 0.4222, 0.536], ["O", 0.4728, 0.5631, 0.4852], ["Ti", 0.0978, 0.4395, 0.6011], ["Si", 0.7725, 0.3364, 0.6266], ["Si", 0.8432, 0.5102, 0.5694], ["Ti", 0.4332, 0.6027, 0.7954], ["O", 0.3921, 0.4945, 0.6004], ["O", 0.9366, 0.6756, 0.8442], ["O", 0.0511, 0.7016, 0.661], ["O", 0.1067, 0.1344, 0.4789], ["O", 0.3408, 0.6921, 0.7661], ["O", 0.149, 0.5979, 0.808], ["O", 0.9793, 0.5164, 0.5746], ["O", 0.3979, 0.9594, 0.9234], ["Si", 0.8268, 0.1079, 0.6136], ["O", 0.9102, 0.4558, 0.8462], ["O", 0.3909, 0.6437, 0.6926], ["O", 0.1679, 0.4892, 0.6426], ["O", 0.3971, 0.2852, 0.7493], ["Si", 0.9307, 0.1712, 0.9077], ["O", 0.9567, 0.2286, 0.7234], ["Si", 0.9047, 0.9687, 0.5367], ["Ti", 0.719, 0.3789, 0.7529], ["O", 0.7178, 0.098, 0.7966], ["O", 0.7435, 0.5861, 0.8246], ["Si", 0.1062, 0.6944, 0.7045], ["O", 0.5347, 0.0212, 0.6505], ["O", 0.2003, 0.1516, 0.6353], ["Si", 0.9413, 0.4185, 0.7996], ["N", 0.1761, 0.4683, 0.5545], ["O", 0.4296, 0.3491, 0.4611], ["O", 0.1387, 0.9642, 0.6103], ["Si", 0.4515, 0.9974, 0.6139], ["Si", 0.7244, 0.5934, 0.9344], ["O", 0.0389, 0.3327, 0.7874], ["O", 0.0153, 0.269, 0.8931], ["O", 0.7436, 0.7526, 0.7302], ["O", 0.7069, 0.6867, 0.9675], ["O", 0.3394, 0.0896, 0.7251], ["O", 0.2412, 0.847, 0.5488], ["Si", 0.6333, 0.6597, 0.8263], ["O", 0.1656, 0.6172, 0.8857], ["O", 0.8212, 0.6394, 0.6725], ["O", 0.8079, 0.2907, 0.9825], ["Si", 0.4339, 0.6182, 0.5914], ["N", 0.6408, 0.3248, 0.4915], ["O", 0.8323, 0.9332, 0.7615], ["O", 0.0124, 0.7043, 0.7372], ["Si", 0.7912, 0.8759, 0.7206], ["O", 0.5661, 0.3857, 0.7131], ["O", 0.762, 0.9266, 0.8368], ["N", 0.5881, 0.2563, 0.9406], ["O", 0.4113, 0.4988, 0.9018], ["O", 0.3502, 0.8833, 0.9959], ["Si", 0.0672, 0.2693, 0.7453], ["O", 0.5016, 0.12, 0.7762], ["O", 0.1271, 0.1587, 0.5577], ["O", 0.0107, 0.8772, 0.8776], ["Si", 0.5038, 0.3041, 0.5005], ["Si", 0.7093, 0.867, 0.8745], ["O", 0.127, 0.05, 0.8942], ["O", 0.7247, 0.0294, 0.6232], ["Si", 0.73, 0.4295, 0.4995], ["Ti", 0.6021, 0.1851, 0.8077], ["O", 0.0662, 0.014, 0.8204], ["O", 0.6814, 0.1179, 0.9814], ["N", 0.7389, 0.2581, 0.7149], ["Si", 0.4923, 0.879, 0.9064], ["O", 0.8203, 0.611, 0.8989], ["O", 0.5163, 0.8, 0.7128], ["Si", 0.2276, 0.5835, 0.8458], ["O", 0.3974, 0.2956, 0.8916], ["O", 0.7843, 0.4578, 0.6077], ["Si", 0.0313, 0.0047, 0.8662], ["Si", 0.2121, 0.0222, 0.6439], ["O", 0.0041, 0.7297, 0.9414], ["Si", 0.2363, 0.7177, 0.5418], ["O", 0.6765, 0.5493, 0.5028]]}, "structure_after_r2scan": {"lattice_angstrom": [[12.272, 0.0, 0.0], [0.0, 12.272, 0.0], [0.0, 0.0, 33.729]], "sites_fractional": [["Ga", 0.9995, 0.0341, 0.4598], ["Ga", 0.288, 0.2717, 0.4515], ["Ga", 0.9459, 0.4931, 0.452], ["Ga", 0.2853, 0.7578, 0.4592], ["Ga", 0.4531, 0.8294, 0.4883], ["Ga", 0.726, 0.2787, 0.4442], ["Ga", 0.4722, 0.4794, 0.4397], ["Ga", 0.7033, 0.8294, 0.4939], ["Sb", 0.1179, 0.3799, 0.4136], ["Sb", 0.3843, 0.1083, 0.4117], ["Sb", 0.124, 0.8781, 0.4195], ["Sb", 0.357, 0.6252, 0.4031], ["Sb", 0.6141, 0.3849, 0.3934], ["Sb", 0.8696, 0.1391, 0.4107], ["Sb", 0.6572, 0.8625, 0.4136], ["Sb", 0.8519, 0.6539, 0.4099], ["Ga", 0.0024, 0.2537, 0.3645], ["Ga", 0.2457, 0.998, 0.3672], ["Ga", 0.0048, 0.7565, 0.3674], ["Ga", 0.2375, 0.4927, 0.3617], ["Ga", 0.4862, 0.2365, 0.3617], ["Ga", 0.7547, 0.0043, 0.3652], ["Ga", 0.502, 0.7482, 0.3659], ["Ga", 0.7595, 0.513, 0.3612], ["Sb", 0.125, 0.125, 0.3184], ["Sb", 0.375, 0.375, 0.3184], ["Sb", 0.125, 0.625, 0.3184], ["Sb", 0.375, 0.875, 0.3184], ["Sb", 0.625, 0.125, 0.3184], ["Sb", 0.875, 0.375, 0.3184], ["Sb", 0.625, 0.625, 0.3184], ["Sb", 0.875, 0.875, 0.3184], ["Ga", 0.0, 0.0, 0.2729], ["Ga", 0.25, 0.25, 0.2729], ["Ga", 0.0, 0.5, 0.2729], ["Ga", 0.25, 0.75, 0.2729], ["Ga", 0.5, 0.0, 0.2729], ["Ga", 0.75, 0.25, 0.2729], ["Ga", 0.5, 0.5, 0.2729], ["Ga", 0.75, 0.75, 0.2729], ["Sb", 0.125, 0.375, 0.2274], ["Sb", 0.375, 0.125, 0.2274], ["Sb", 0.125, 0.875, 0.2274], ["Sb", 0.375, 0.625, 0.2274], ["Sb", 0.625, 0.375, 0.2274], ["Sb", 0.875, 0.125, 0.2274], ["Sb", 0.625, 0.875, 0.2274], ["Sb", 0.875, 0.625, 0.2274], ["Ga", 0.0, 0.25, 0.1819], ["Ga", 0.25, 0.0, 0.1819], ["Ga", 0.0, 0.75, 0.1819], ["Ga", 0.25, 0.5, 0.1819], ["Ga", 0.5, 0.25, 0.1819], ["Ga", 0.75, 0.0, 0.1819], ["Ga", 0.5, 0.75, 0.1819], ["Ga", 0.75, 0.5, 0.1819], ["Sb", 0.125, 0.125, 0.1364], ["Sb", 0.375, 0.375, 0.1364], ["Sb", 0.125, 0.625, 0.1364], ["Sb", 0.375, 0.875, 0.1364], ["Sb", 0.625, 0.125, 0.1364], ["Sb", 0.875, 0.375, 0.1364], ["Sb", 0.625, 0.625, 0.1364], ["Sb", 0.875, 0.875, 0.1364], ["Ga", 0.0055, 0.9936, 0.0949], ["Ga", 0.2506, 0.2575, 0.0899], ["Ga", 0.0099, 0.4928, 0.09], ["Ga", 0.2592, 0.7428, 0.0896], ["Ga", 0.5014, 0.9981, 0.0901], ["Ga", 0.7479, 0.2511, 0.0929], ["Ga", 0.4957, 0.5029, 0.09], ["Ga", 0.7554, 0.7407, 0.0893], ["Sb", 0.1254, 0.3674, 0.0413], ["Sb", 0.3809, 0.127, 0.0439], ["Sb", 0.1056, 0.8548, 0.0503], ["Sb", 0.4028, 0.6387, 0.0396], ["Sb", 0.6087, 0.3553, 0.0465], ["Sb", 0.8984, 0.1377, 0.0531], ["Sb", 0.6279, 0.8655, 0.0431], ["Sb", 0.8693, 0.598, 0.043], ["Ga", 0.9663, 0.2381, 0.9877], ["Ga", 0.252, 0.9756, 0.0182], ["Ga", 0.0039, 0.7132, 0.999], ["Ga", 0.2378, 0.5309, 0.008], ["Ga", 0.5323, 0.2058, 0.9923], ["Ga", 0.7489, 0.026, 0.0201], ["Ga", 0.5652, 0.7346, 0.9841], ["Ga", 0.7666, 0.4297, 0.0039], ["Si", 0.5604, 0.6124, 0.5128], ["Ti", 0.1835, 0.6544, 0.9382], ["O", 0.1872, 0.947, 0.7607], ["O", 0.6533, 0.742, 0.857], ["Si", 0.4209, 0.057, 0.5295], ["O", 0.4249, 0.8653, 0.7795], ["O", 0.8108, 0.4116, 0.4624], ["O", 0.5051, 0.8663, 0.5904], ["Ti", 0.0242, 0.6523, 0.7905], ["Si", 0.5314, 0.4951, 0.8854], ["O", 0.4332, 0.473, 0.7631], ["O", 0.4455, 0.0639, 0.5781], ["N", 0.2818, 0.0442, 0.525], ["O", 0.1019, 0.6653, 0.5547], ["O", 0.742, 0.5087, 0.737], ["O", 0.0079, 0.5314, 0.4992], ["O", 0.8614, 0.3258, 0.6615], ["O", 0.0635, 0.7956, 0.7981], ["O", 0.2835, 0.4501, 0.8445], ["Ti", 0.3231, 0.3986, 0.562], ["O", 0.6106, 0.6072, 0.6916], ["O", 0.955, 0.5196, 0.7795], ["O", 0.8306, 0.3416, 0.7838], ["Si", 0.1946, 0.1469, 0.514], ["Si", 0.8573, 0.2195, 0.691], ["Si", 0.8028, 0.7449, 0.5695], ["Ti", 0.1653, 0.9544, 0.5559], ["O", 0.3369, 0.9498, 0.6337], ["O", 0.1725, 0.9962, 0.6873], ["Ti", 0.3587, 0.8046, 0.8223], ["Ti", 0.9342, 0.7497, 0.8953], ["O", 0.3124, 0.6669, 0.5796], ["O", 0.2463, 0.3018, 0.5937], ["O", 0.2015, 0.3798, 0.9074], ["Si", 0.7213, 0.2144, 0.9528], ["O", 0.5033, 0.7668, 0.9372], ["O", 0.0342, 0.3527, 0.9599], ["Ti", 0.2052, 0.4389, 0.6915], ["Si", 0.1062, 0.3005, 0.9245], ["O", 0.4729, 0.1666, 0.5088], ["Si", 0.5333, 0.808, 0.7611], ["O", 0.3346, 0.649, 0.838], ["Si", 0.7335, 0.9548, 0.793], ["N", 0.814, 0.8434, 0.5335], ["Si", 0.2089, 0.0443, 0.7302], ["O", 0.5223, 0.1703, 0.6985], ["Si", 0.5066, 0.6815, 0.6817], ["Si", 0.1603, 0.1999, 0.5998], ["O", 0.2123, 0.7639, 0.7089], ["O", 0.5342, 0.557, 0.8415], ["Si", 0.2917, 0.6628, 0.722], ["O", 0.5108, 0.6088, 0.5578], ["O", 0.6151, 0.3075, 0.7887], ["O", 0.055, 0.2703, 0.6126], ["O", 0.8874, 0.0224, 0.4968], ["O", 0.2504, 0.2643, 0.5057], ["N", 0.1881, 0.5703, 0.717], ["O", 0.872, 0.1173, 0.6593], ["O", 0.7516, 0.468, 0.953], ["O", 0.0318, 0.922, 0.5371], ["O", 0.1434, 0.1498, 0.747], ["O", 0.8367, 0.6194, 0.5589], ["O", 0.6745, 0.7305, 0.5791], ["N", 0.4953, 0.6798, 0.6303], ["Si", 0.4386, 0.1496, 0.7363], ["O", 0.4507, 0.359, 0.5388], ["Si", 0.6142, 0.2636, 0.69], ["Si", 0.1249, 0.0784, 0.9405], ["O", 0.6515, 0.8212, 0.6458], ["O", 0.8771, 0.7784, 0.607], ["O", 0.276, 0.5552, 0.9545], ["O", 0.2495, 0.6635, 0.5006], ["O", 0.1205, 0.3414, 0.7161], ["O", 0.7924, 0.2188, 0.5982], ["O", 0.1814, 0.1994, 0.9405], ["O", 0.5832, 0.3776, 0.8773], ["Ti", 0.9109, 0.7322, 0.6565], ["O", 0.6286, 0.8903, 0.775], ["Si", 0.0736, 0.5433, 0.539], ["O", 0.9214, 0.0643, 0.8746], ["Si", 0.3003, 0.8969, 0.952], ["N", 0.551, 0.6847, 0.7869], ["O", 0.3502, 0.4077, 0.6931], ["O", 0.7995, 0.1889, 0.9153], ["O", 0.2507, 0.7854, 0.9325], ["N", 0.9878, 0.1129, 0.9521], ["Si", 0.4335, 0.3816, 0.7286], ["Si", 0.134, 0.9042, 0.801], ["Si", 0.5297, 0.2636, 0.8937], ["N", 0.5795, 0.7437, 0.4981], ["O", 0.4897, 0.9587, 0.5101], ["O", 0.8058, 0.8192, 0.9045], ["Si", 0.7325, 0.6167, 0.7097], ["O", 0.1298, 0.6353, 0.9931], ["O", 0.8878, 0.8455, 0.6893], ["O", 0.2355, 0.8744, 0.8308], ["Si", 0.5818, 0.7714, 0.6088], ["O", 0.606, 0.572, 0.9112], ["O", 0.7048, 0.9484, 0.7007], ["Si", 0.6541, 0.9506, 0.6565], ["Si", 0.8486, 0.5597, 0.8529], ["O", 0.6464, 0.2998, 0.6449], ["O", 0.4462, 0.8285, 0.863], ["N", 0.2019, 0.9897, 0.965], ["O", 0.561, 0.1731, 0.8605], ["O", 0.8868, 0.0321, 0.5783], ["Si", 0.32, 0.3933, 0.8874], ["O", 0.6112, 0.9187, 0.8975], ["O", 0.8175, 0.4087, 0.5363], ["O", 0.4726, 0.5482, 0.4869], ["Ti", 0.108, 0.407, 0.5996], ["Si", 0.7693, 0.3243, 0.6268], ["Si", 0.8497, 0.4935, 0.5702], ["Ti", 0.4287, 0.5864, 0.7956], ["O", 0.3841, 0.4828, 0.6008], ["O", 0.9344, 0.6603, 0.8441], ["O", 0.0523, 0.6893, 0.6608], ["O", 0.1065, 0.123, 0.4801], ["O", 0.3383, 0.6777, 0.7668], ["O", 0.1476, 0.5861, 0.8076], ["O", 0.9855, 0.488, 0.5757], ["O", 0.3974, 0.948, 0.9234], ["Si", 0.8239, 0.0958, 0.6139], ["O", 0.9062, 0.4414, 0.8461], ["O", 0.3912, 0.6285, 0.694], ["O", 0.1531, 0.4734, 0.6424], ["O", 0.3926, 0.2693, 0.7482], ["Si", 0.9288, 0.1581, 0.9085], ["O", 0.9515, 0.2141, 0.7237], ["Si", 0.9021, 0.9564, 0.5376], ["Ti", 0.716, 0.3644, 0.7534], ["O", 0.7151, 0.0842, 0.7968], ["O", 0.7403, 0.5724, 0.8247], ["Si", 0.1051, 0.6806, 0.7046], ["O", 0.532, 0.9974, 0.6505], ["O", 0.2202, 0.1301, 0.6328], ["Si", 0.9386, 0.4027, 0.7998], ["N", 0.1806, 0.4625, 0.5522], ["O", 0.429, 0.3375, 0.4622], ["O", 0.1377, 0.9493, 0.6095], ["Si", 0.4535, 0.9729, 0.6126], ["Si", 0.7204, 0.5825, 0.9346], ["O", 0.0351, 0.315, 0.7878], ["O", 0.0124, 0.2555, 0.8926], ["O", 0.7433, 0.7375, 0.7316], ["O", 0.7004, 0.6758, 0.9674], ["O", 0.3377, 0.0725, 0.7251], ["O", 0.2406, 0.8345, 0.5468], ["Si", 0.6301, 0.6463, 0.8264], ["O", 0.1614, 0.6064, 0.8853], ["O", 0.8221, 0.6241, 0.6738], ["O", 0.8068, 0.2839, 0.9824], ["Si", 0.424, 0.6082, 0.5938], ["N", 0.6397, 0.3176, 0.4928], ["O", 0.8292, 0.9194, 0.762], ["O", 0.0096, 0.6886, 0.7367], ["Si", 0.7903, 0.8608, 0.7211], ["O", 0.56, 0.3714, 0.7126], ["O", 0.7608, 0.9129, 0.8372], ["N", 0.5862, 0.2465, 0.9404], ["O", 0.4093, 0.4853, 0.902], ["O", 0.3506, 0.8731, 0.996], ["Si", 0.0626, 0.2542, 0.7452], ["O", 0.5001, 0.1059, 0.7755], ["O", 0.1285, 0.1405, 0.5583], ["O", 0.0077, 0.8631, 0.877], ["Si", 0.5033, 0.2936, 0.5014], ["Si", 0.7075, 0.8529, 0.8749], ["O", 0.1247, 0.0351, 0.8944], ["O", 0.7214, 0.0174, 0.6235], ["Si", 0.7274, 0.4228, 0.5015], ["Ti", 0.5992, 0.1714, 0.8077], ["O", 0.0628, 0.0008, 0.8206], ["O", 0.6789, 0.1139, 0.9834], ["N", 0.7336, 0.2448, 0.7149], ["Si", 0.4901, 0.8657, 0.9067], ["O", 0.8176, 0.5977, 0.8989], ["O", 0.5165, 0.7866, 0.7133], ["Si", 0.2248, 0.5723, 0.8459], ["O", 0.3951, 0.2831, 0.8907], ["O", 0.7828, 0.4454, 0.6077], ["Si", 0.0284, 0.9911, 0.8665], ["Si", 0.2176, 0.9999, 0.6426], ["O", 0.0053, 0.7158, 0.941], ["Si", 0.2279, 0.7036, 0.5452], ["O", 0.6744, 0.5421, 0.5089]]}, "definitions": "The barrier for holes is the channel's valence edge less the insulator's, and that for electrons is the insulator's conduction edge less the channel's. By our own rule, the glass's valence edge passes over one filled level for every 20 anions, which in oxides usually puts it 0.2 to 0.7 eV under the highest, and with nitrogen can put it further. Its conduction edge passes over up to as many empty levels that are spread over fewer than ten atoms.", "run_times": ["r²SCAN and HSE06 on the channel's crystal in our DFT code (8 atoms): 64 s on 16 vCPUs (AMD EPYC).", "melt, quench and vibrations of the glass with PET-MAD, 6 runs (116 atoms): 2,561 to 2,648 s each on 4 vCPUs (AMD EPYC).", "r²SCAN relaxation of the glass in our DFT code, 6 runs (116 atoms): 139 to 370 s each on 16 vCPUs (Intel Xeon).", "levels of the glass in our DFT code, once with HSE06 and twice with dielectric-dependent PBE0, 6 runs (116 atoms): 276 to 743 s each on 16 vCPUs (Intel Xeon).", "melt and quench of the insulator on the channel with PET-MAD, 10 runs (274 atoms): 931 to 1,778 s each on 16 vCPUs (AMD EPYC, Intel Xeon).", "r²SCAN relaxation of the stack in our DFT code, 10 runs (274 atoms): 431 to 976 s each on 16 vCPUs (AMD EPYC, Intel Xeon)."]}